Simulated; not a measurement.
{"formula": "Sr2Pt4SnBi3", "space_group": "P-4m2", "property": "orbital make-up of the electronic states", "method": {"name": "r²SCAN+rVV10, with Löwdin's projections of the states", "program": "our DFT code", "known_error": "In our tests on 61 crystals, our DFT code and VASP agreed within 0.05 eV on a centre and 1 point on a share nine times in ten, but another choice of orbitals often changes a share by 10 to 60% of itself, and typically moves a centre by 0.1 eV, or by 0.3 for an early metal's d and 0.7 for a metal's p."}, "notes": ["Our DFT code projects the states on free atoms' orbitals, made orthogonal by Löwdin's method, and our own script averages over energy, so counts and shares are approximate.", "A shell's centre is the mean energy of the middle 80% of its filled states, over all its element's atoms, and its marks are the means around their 10% and 90% points. Its count includes its share of the bonds, so a formally empty shell has one too.", "Energies are from the Fermi level, and states are counted down to −12 eV, or −17 for Sn 5s, Sn 5p, Bi 6s and Bi 6p. A shell may have gaps between its marks, so its centre is a mean and needn't be a level. Weight in a distant band can pull a mark far out, and the centre too.", "Densities of states are of both spins, and are converged to about 5%, except beside narrow peaks and in dips. Those at the Fermi level are averaged over about 0.1 eV, so beside a steep edge they take in its tail.", "The rest of the states lies in shells that aren't named, such as most elements' outer s, or in no orbital, as between the atoms. Most metals' empty p shells aren't projected on, so their neighbours' counts and shares take in part of that weight.", "The empty d shell of Sr is projected on for the shares, and not for the counts.", "The d shell of Sr is wide enough to take in part of the neighbours' states, so its weight at the Fermi level can be too high.", "These states are calculated without spin–orbit coupling, which would split Bi 6p, Pt 5d and Sn 5p."], "structure": {"cell": {"a": 4.812, "c": 10.664}, "sites": [["Sr", "2g", 0, 0.5, 0.2391], ["Pt", "1a", 0, 0, 0], ["Pt", "1b", 0.5, 0.5, 0], ["Pt", "2g", 0, 0.5, 0.6199], ["Sn", "1c", 0.5, 0.5, 0.5], ["Bi", "1d", 0, 0, 0.5], ["Bi", "2g", 0, 0.5, 0.8738]], "relaxed_in": "r²SCAN+rVV10", "starting_structure": "a calculated one from the Alexandria database"}, "values": {"filled_shells": {"Pt 5d": {"electrons_per_atom": 9.2, "centre_eV": -3.29, "lower_mark_eV": -4.8, "upper_mark_eV": -1.6}, "Sn 5s": {"electrons_per_atom": 1.6, "centre_eV": -7.62, "lower_mark_eV": -9.1, "upper_mark_eV": -2.0}, "Sn 5p": {"electrons_per_atom": 2.9, "centre_eV": -3.2, "lower_mark_eV": -6.8, "upper_mark_eV": -0.5}, "Bi 6s": {"electrons_per_atom": 1.8, "centre_eV": -11.52, "lower_mark_eV": -12.4, "upper_mark_eV": -4.7}, "Bi 6p": {"electrons_per_atom": 3.5, "centre_eV": -3.73, "lower_mark_eV": -5.9, "upper_mark_eV": -0.6}}, "states_at_the_fermi_level_per_eV_per_atom": 0.55, "mean_states_per_eV_per_atom_in_ranges_from_the_fermi_level": {"−1.5 to 0 eV": 0.54, "−0.3 to 0 eV": 0.49, "0 to 0.3 eV": 0.45, "0 to 1.5 eV": 0.36}, "shares_at_the_fermi_level_percent": {"Pt 5d": 29, "Bi 6p": 28, "Sr 4d": 17, "Sn 5p": 9, "Bi 6s": 4, "Sn 5s": 3, "the rest": 10}, "states_at_the_fermi_level_per_eV_per_atom_of_its_element": {"Sr 4d": 0.46, "Pt 5d": 0.4, "Sn 5s": 0.15, "Sn 5p": 0.49, "Bi 6s": 0.08, "Bi 6p": 0.52}}, "ground_state": {"method": "r²SCAN+rVV10", "program": "our DFT code", "energy_above_hull_meV_per_atom": 66, "magnetic_order": "none"}, "notes_on_the_results": {"notes": ["Within 1.5 eV of the Fermi level the density of states, per eV and atom and averaged over about 0.1 eV, is highest (0.78) at −1.15 eV. Within 1.5 eV of the Fermi level it is lowest (0.26) at +0.95 eV."]}, "run_times": {"this_property": ["Our DFT code, r²SCAN+rVV10 single point with density of states, 2 runs (10 atoms, 256 k-points, 1,372-point k-mesh for the density of states): 31 to 42 s each on 16 vCPUs (AMD EPYC).", "Of these, the runs added for the analysis of the shells (methods run: r²SCAN+rVV10) used 8.3 vCPU-minutes.", "Of these, the runs added for the analysis of the Fermi level (methods run: r²SCAN+rVV10) used 11 vCPU-minutes.", "A calculation may also rest on runs that weren't added for it."]}}